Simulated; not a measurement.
{"step": "CHC* → C2* + H*", "face": "IrAl(110)", "about": "Part of a network of reactions for the thermal atomic layer deposition of IrAl on itself. The slab was cut from the crystal at rev-vdW-DF2's lattice (a = 3.006 Å), and is 6.5 Å thick, with its lowest 50% of atoms held and Al and Ir outermost. In rev-vdW-DF2 it had the lowest surface energy, by only 1 to 3%, of 8 endings of 5 low-index faces that aren't polar, each in its smallest cell, at chemical potentials midway between those of the film's equilibria with its two neighbouring solids. In rev-vdW-DF2's tests of this slab with Cl, CO and an adatom, a finer k-mesh than the energies' moved an energy of adsorption by up to 0.04 eV (2.2%), a wider cell (where the site was the same) by 0.02 eV (1.0%), and more held layers by 0.08 eV (4.1%), where the percentages are of those energies' mean size.", "method": "Plane-wave PAW DFT in our DFT code. rev-vdW-DF2 made the structures and vibrations, from starts that learned potentials proposed, and r²SCAN+rVV10, optB88-vdW and RPBE are single points on those structures. optB88-vdW is close kin to rev-vdW-DF2, so their agreement shows little, and RPBE has no dispersion, so it binds large fragments too weakly. A star marks what is adsorbed. Each fragment is alone in its cell on a clean face, where a film that grows is crowded and rough. Energies are electronic, with no zero-point energy unless they say so. The slab is Al32Ir32, with its lowest 32 atoms held, in a cell of 1.02 nm² by 22.5 Å, with a dipole correction. Its k-mesh is 2×2 shifted for structures and 3×3 for energies, which are extrapolated from a Gaussian smearing of 0.2 eV. Each energy had a search for lower electronic states. rev-vdW-DF2's also tested for a magnet, and the other methods have spin only where it found one. Wavenumbers are with the slab held still, so by the reduced mass the stretch of a bond to one of its atoms is too low, by up to about half where that atom is much the lighter. Reactants and products are each at their lowest found, and apart, from runs that aren't among those timed here. Atoms count as bonded within 1.22 times the sum of their covalent radii plus 0.1 Å, and hollows of different stacking aren't told apart.", "search": "The learned potential PET-MAD began 18 scans and 40 guesses with the bonds half made, and refined the lowest, which it also tried at 24 other places. Another learned potential climbed from 32 copies of the lowest tops. DFT tried 2 of the lowest paths, and a lower one may exist. Moves between sites and conformers are taken to be faster than the step. One calculator jumped between all these structures, which is the likely cause of any warning on its trajectory's energy.", "known_errors": ["Against 15 barriers of small molecules on Ru, Rh, Ir and NiAl, derived from measurements (three are those of functionals that match molecular beams, one of them RPBE), the mean absolute error was 0.41 eV (46% of the mean size) in rev-vdW-DF2, 0.50 (55%) in r²SCAN+rVV10, 0.35 (39%) in optB88-vdW and 0.16 (18%) in RPBE. On average rev-vdW-DF2 put the 7 from the gas 0.56 eV (77%) too low, the 5 splittings on the surface 0.29 eV (31%) too low and the 3 recombinations 0.28 eV (22%) too high. In rev-vdW-DF2, 29 differences between them of over 0.2 eV (0.87 on average) were 58% off, and 86% had the right sign. So rev-vdW-DF2 missed our pass mark (0.2 eV and 25%, with differences under 50% off and 85% right in sign). RPBE met it. Trends between faces are barely tested. No measured case had a halogen, a precursor or a large ligand, or was on Mo or a silicide.", "A random 162 steps were searched again on PET-MAD alone, about three times as hard and from another seed. In rev-vdW-DF2 its top was over 0.1 eV lower (about 14% of a typical barrier) in 24, and that much higher in 11. Only 10 of the lower ones were converged saddles that lead to the products, and those were at most 0.5 eV lower.", "As a test of the program alone, VASP made r²SCAN+rVV10 single points on the same structures for 1099 steps of smaller fragments without spin. Its barriers differed from our DFT code's by a mean 0.004 eV (0.6% of their mean size), and by at most 0.03."], "outcome": "The top is a saddle that was converged on DFT's forces, with a negative curvature along its mode. DFT relaxations from its two sides gave the structures before and after it. Those could stop at 0.05 eV/Å, so either may be a shelf and no true minimum.", "top_above_the_reactants_eV": {"rev-vdW-DF2": 1.06, "r²SCAN+rVV10": 1.07, "optB88-vdW": 1.09, "RPBE": 1.14, "range": "0.08 eV, 7% of their mean size (0.03 eV without RPBE)"}, "reaction_energy_eV": {"rev-vdW-DF2": 0.0, "r²SCAN+rVV10": -0.06, "optB88-vdW": 0.0, "RPBE": 0.08, "range": "0.14 eV, of values near zero (0.06 eV without RPBE)", "signs": "differ, but only by RPBE's"}, "rates": {"about": "By transition-state theory, at kT/h over the highest in free energy of the top and the two sides, with no tunnelling, diffusion or count of equivalent paths. Where two fragments meet, a constant is per site, and is to be multiplied by both coverages. The adsorbate's atoms vibrate harmonically on a rigid slab, with imaginary modes and those under 50 cm⁻¹ raised to that, which understates the entropy of what is loosely bound.", "°C": [200, 300, 400], "forward": {"rev-vdW-DF2_zero_point_change_to_the_top_eV": -0.13, "rev-vdW-DF2_prefactor_over_the_top_at_300_°C_per_s": "1.0e+13", "log10_rate_constant_per_s": {"rev-vdW-DF2": [3.1, 4.9, 6.2], "r²SCAN+rVV10": [3.0, 4.8, 6.1], "optB88-vdW": [2.7, 4.6, 5.9], "RPBE": [2.3, 4.2, 5.6], "range": [0.8, 0.7, 0.6], "range_without_RPBE": [0.4, 0.3, 0.3]}}, "backward": {"rev-vdW-DF2_zero_point_change_to_the_top_eV": -0.03, "rev-vdW-DF2_prefactor_over_the_top_at_300_°C_per_s": "4.5e+12", "log10_rate_constant_per_s": {"rev-vdW-DF2": [1.8, 3.7, 5.0], "r²SCAN+rVV10": [1.0, 3.0, 4.5], "optB88-vdW": [1.3, 3.3, 4.7], "RPBE": [1.8, 3.7, 5.1], "range": [0.8, 0.7, 0.6], "range_without_RPBE": [0.8, 0.7, 0.5]}}}, "in_rev-vdW-DF2": {"apart": {"CHC*": "C to 2 Al and 1 Ir (×2)", "C2*": "C to 2 Al and 1 Ir (×2)", "H*": "H to 1 Ir"}, "along_the_path": {"before": {"eV_against_the_top_on_the_structures_mesh": -1.07, "parting_C2–H3_Å": 1.1, "bonded": "C to 2 Al and 1 Ir (×2)"}, "top": {"eV_against_the_top_on_the_structures_mesh": 0.0, "parting_C2–H3_Å": 1.48, "bonded": "C to 2 Al and 1 Ir (×2); H to 1 Ir"}, "after": {"eV_against_the_top_on_the_structures_mesh": -0.82, "parting_C2–H3_Å": 2.62, "bonded": "C to 2 Al and 1 Ir (×2); H to 1 Ir"}}, "at_the_top": {"bonds_to_the_slab_Å": {"C1–Ir(s)": [2.01], "C1–Al(s)": [2.21, 2.21], "C2–Ir(s)": [2.04], "C2–Al(s)": [2.21, 2.21], "H3–Ir(s)": [1.7]}, "own_bonds_Å": {"C1–C2": 1.29}, "bader_charge_e": -1.19, "bader_charges_e": {"C1": -0.58, "C2": -0.72, "H3": 0.1}, "work_function_eV": {"clean": 5.22, "with_it": 5.08}, "d_band_centre_of_the_bonded_atoms_when_clean_eV": -1.69, "largest_move_of_a_slab_atom_Å": 0.21, "wavenumbers_cm-1": "1112i 301 372 404 424 468 477 1615 1793", "structure_Å": "C1 0.00 0.00 1.16; C2 -1.05 0.74 1.16; H3 -2.21 1.56 1.58; Al(s) 0.43 1.74 -0.12; Al(s) -1.50 -0.99 -0.12; Ir(s) 1.25 -0.88 -0.15; Ir(s) -2.35 1.66 -0.12"}}, "run_times": ["a search for a fragment's poses with the learned potential PET-MAD (67 atoms): 73 s on 16 vCPUs (AMD EPYC).", "a search for a step's saddles with the learned potential PET-MAD (67 atoms): 390 s on 16 vCPUs (AMD EPYC).", "rev-vdW-DF2 search for a saddle and its ends in our DFT code, with the learned potential PET-MAD choosing the steps (67 atoms): 457 s on 16 vCPUs (Intel Xeon).", "rev-vdW-DF2 relaxation of a slab in our DFT code (64 atoms): 18 s on 16 vCPUs (AMD EPYC).", "rev-vdW-DF2 single point on a slab in our DFT code, with a search for lower electronic states, 3 runs (64 to 67 atoms): 18 to 173 s each on 16 vCPUs (AMD EPYC).", "r²SCAN+rVV10 single point on a slab in our DFT code, with a search for lower electronic states, 2 runs (64 to 67 atoms): 67 to 93 s each on 16 vCPUs (AMD EPYC).", "optB88-vdW single point on a slab in our DFT code, with a search for lower electronic states, 2 runs (64 to 67 atoms): 24 to 29 s each on 16 vCPUs (AMD EPYC).", "RPBE single point on a slab in our DFT code, with a search for lower electronic states, 2 runs (64 to 67 atoms): 18 to 23 s each on 16 vCPUs (AMD EPYC).", "searches for saddles and their ends with a learned potential, and not DFT (67 atoms): 20 s on one shared H100.", "rev-vdW-DF2 force constants of an adsorbate by finite differences in our DFT code (67 atoms): 175 s on 16 vCPUs (AMD EPYC)."]}